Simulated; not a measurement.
{"formula": "SrPd5", "space_group": "P6/mmm", "property": "vacancy", "of": {"defect": "Sr vacancy", "charge": 0}, "method": {"name": "r²SCAN supercell, relaxed in a fixed cell", "program": "dft", "known_error": "In 25 pure metals the vacancy's energy was 0.3 eV from the measured one on average and up to 1.1 eV off; no alloy or metallic compound was checked, and of magnetic compounds only two oxides, whose O vacancies were 0.3 and 0.9 eV too high."}, "notes": ["It is in a supercell of 54 atoms that repeats every 9.4 Å.", "In the compound the chemical potential of Sr is at most its element's, and wherever it is lower, the vacancy costs less by as much."], "structure": {"cell": {"a": 5.405, "c": 4.399}, "sites": [["Sr", "1a", 0, 0, 0], ["Pd", "2c", "1/3", "2/3", 0], ["Pd", "3g", 0.5, 0, 0.5]], "relaxed_in": "r²SCAN", "starting_structure": "a measured one from the Crystallography Open Database"}, "values": {"formation_energy_with_its_atom_put_in_its_element_eV": 4.93, "the_same_with_no_atom_moved_eV": 5.19, "element_as": "fcc Sr (space group Fm-3m, ferromagnetic in r²SCAN, unlike the real metal; the moments lower that metal by about 8 meV per Sr atom)", "change_of_net_moment_muB": 0.0}, "ground_state": {"method": "r²SCAN", "program": "dft", "energy_above_hull_meV_per_atom": 0, "magnetic_order": "none"}, "notes_on_the_results": {"notes": ["Relaxing moves the nearest atoms: 18 Pd by between 0.28 Å inwards and 0.04 Å outwards.", "A learned potential (PET-OMat) gave DFT its first guess, and found no other low minimum by pushing the atoms around this vacancy."]}, "run_times": {"this_property": ["The learned potential PET-OMat, relaxations of a supercell with a vacancy (53 atoms, 1 defect position): 34 s on 16 vCPUs (Intel Xeon).", "r²SCAN relaxation in a fixed cell, 2 runs (18 k-points, 4 steps): 23 s (53 atoms) and 32 s (54 atoms) on 16 vCPUs (AMD EPYC).", "r²SCAN single point, 3 runs (53 atoms): from 38 s (18 k-points, spin-polarised) to 79 s (180 k-points) on 16 vCPUs (AMD EPYC), summing to 2.6 min.", "r²SCAN single point, 3 runs: from 6 s (6 atoms, 162 k-points) to 47 s (53 atoms, 18 k-points) on 4 vCPUs (AMD EPYC), summing to 64 s.", "Together these used 69 vCPU-minutes.", "Its runs, timed or not, include those on the perfect crystal, but not any shared ones behind its element's energy."]}}